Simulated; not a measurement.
{"formula": "FePd6Ga", "space_group": "P4/mmm", "property": "electric field gradients and quadrupole couplings", "method": {"name": "r²SCAN", "program": "our DFT code", "known_error": "In our tests on 74 crystals, none a known magnet or with a U, 83 quadrupole couplings lay typically 10% from the measured ones, but small ones can be far off, and in four salts with nearly degenerate d orbitals Fe's Mössbauer splittings were mostly 1.6 to 3 times too large."}, "notes": ["The gradients are for atoms at rest. Vzz is the tensor's principal value of largest size. A coupling is the size of eQVzz/h, for the isotope's tabulated quadrupole moment Q (Stone, IAEA, INDC(NDS)-0833, 2021). A site's number counts its element's sites in the structure's order.", "The gradients are those of the magnetic state, whose order, uneven filling of the orbitals or slight distortion can give a site a gradient or an asymmetry that the structure's symmetry forbids. Where it makes a site's atoms differ, the largest is given. An NQR line leaves out the hyperfine field of that order, which would split it.", "The remaining notes are on the crystal's structure and ground state.", "r²SCAN puts the magnetic metals Cr, Fe and Co too low in energy beside many of their compounds, so one that has been made can seem unstable, most of all where that element is among its competing phases.", "r²SCAN can give a metal moments that are too large, or that the real one lacks, and can choose the wrong order."], "caution": "Some of these results are doubtful; see the notes after them.", "structure": {"cell": {"a": 3.887, "c": 7.687}, "sites": [["Fe", "1a", 0, 0, 0], ["Pd", "1c", 0.5, 0.5, 0], ["Pd", "1d", 0.5, 0.5, 0.5], ["Pd", "4i", 0, 0.5, 0.2475], ["Ga", "1b", 0, 0, 0.5]], "relaxed_in": "r²SCAN", "starting_structure": "a calculated one from the Alexandria database"}, "values": {"sites": {"Fe": {"Vzz_1e21_V_per_m2": 0.73, "asymmetry": 0.0}, "Pd1": {"Vzz_1e21_V_per_m2": -2.83, "asymmetry": 0.0, "isotope": "105Pd", "quadrupole_coupling_size_MHz": 45.1, "highest_NQR_line_MHz": 13.5}, "Pd2": {"Vzz_1e21_V_per_m2": -4.29, "asymmetry": 0.0, "isotope": "105Pd", "quadrupole_coupling_size_MHz": 68.5, "highest_NQR_line_MHz": 20.5}, "Pd3": {"Vzz_1e21_V_per_m2": -4.44, "asymmetry": 0.07, "isotope": "105Pd", "quadrupole_coupling_size_MHz": 70.9, "highest_NQR_line_MHz": 21.3}, "Ga": {"Vzz_1e21_V_per_m2": -0.13, "asymmetry": 0.0, "Vzz_axis": "along c", "isotope": "69Ga", "quadrupole_coupling_size_MHz": 0.533, "highest_NQR_line_MHz": 0.266}}}, "ground_state": {"method": "r²SCAN", "program": "our DFT code", "energy_above_hull_meV_per_atom": 35, "magnetic_order": "ferromagnetic"}, "notes_on_the_results": {"notes": ["By Löwdin's projections, Ga's p orbital along the axis of Vzz holds 0.74 electrons, and the two across it 0.70 each on average. These counts move charge from anions to cations, so they compare only between sites with like neighbours, and to about 0.03 electron. In our tests an imbalance of under 0.2 electron followed the gradient poorly.", "The gradient at Pd1, Pd2 and Pd3 is what is left of large parts that cancel. In our repeats of gradients over 0.3 × 10²¹ V/m² that passed our other checks, our DFT code's and VASP's sizes differed by over a quarter at 3 of 36 sites of Pd and 12 of 55 of Pt.", "At Fe, Pd1, Pd2 and Pd3, a coarser mesh of k-points may change the gradient by up to a quarter, or by 0.04 × 10²¹ V/m² where it is small."]}, "run_times": {"this_property": ["Our DFT code, r²SCAN single point with electric field gradients, 2 runs (8 atoms, spin-polarised): 37 s (1,536 k-points) and 78 s (3,388 k-points) on 16 vCPUs (AMD EPYC).", "Our DFT code, r²SCAN single point (8 atoms, 784 k-points, spin-polarised): 96 s on 4 vCPUs (AMD EPYC).", "Together these used 37 vCPU-minutes."]}}